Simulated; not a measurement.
{"series": "Loss of NMe2 from Sn(NMe2)3Z as a radical, in the gas", "what_changes": "the ligand Z, which stays", "about": "These values are gathered from the members' own records, and the series may have further members that aren't given here. A pair of members is compared in the methods that have both. The methods disagree on it if two put it in opposite orders, each by more than any stated margin, and it's otherwise too close to tell if one is within that margin. Signs are counted likewise. A percentage is null where the mean size is within the margin. Agreement between methods doesn't show that they're right.", "quantities": [{"quantity": "the reaction's enthalpy at 298 K, in kJ/mol", "methods_and_checks": ["Single points, in Gaussian bases, on PBE0-D3(BJ) structures, with shared vibrational and spin–orbit terms. CCSD(T) is in a triple-zeta basis, with MP2's correction to quadruple zeta. A member may never have been made. The check that follows covers only the members that are marked as within it. On 36 measured main-group bond enthalpies (nearly all to H, halogens or alkyls, and none of them to Ga or In), ωB97M-V is off by a mean of 10 kJ/mol (3.1%), and passes the marks that were set beforehand."], "members": [{"member": "SnH(NMe2)3 (Z = H)", "ωB97M-V": 247.6, "PBE0-D3(BJ)": 225.4, "r²SCAN-D4": 200.3, "ωB97M(2)": 255.9, "CCSD(T)": 254.6}, {"member": "SnMe(NMe2)3 (Z = Me)", "ωB97M-V": 249.9, "PBE0-D3(BJ)": 228.5, "r²SCAN-D4": 202.7, "ωB97M(2)": 257.3, "CCSD(T)": 256.1}, {"member": "Sn(iPr)(NMe2)3 (Z = iPr, isopropyl)", "ωB97M-V": 248.2, "PBE0-D3(BJ)": 226.8, "r²SCAN-D4": 200.2, "ωB97M(2)": 255.0, "CCSD(T)": 254.0}, {"member": "Sn(tBu)(NMe2)3 (Z = tBu, tert-butyl)", "ωB97M-V": 244.1, "PBE0-D3(BJ)": 223.0, "r²SCAN-D4": 195.6, "ωB97M(2)": 250.6, "CCSD(T)": 249.3}, {"member": "SnCl(NMe2)3 (Z = Cl)", "note": "The DFT code warned of SnCl(NMe2)2 in CCSD(T) (reference not lowest), so that method's value is less sure.", "ωB97M-V": 236.3, "PBE0-D3(BJ)": 208.2, "r²SCAN-D4": 179.4, "ωB97M(2)": 243.9, "CCSD(T)": 240.3}, {"member": "Sn(NH2)(NMe2)3 (Z = NH2, amido)", "ωB97M-V": 240.0, "PBE0-D3(BJ)": 214.9, "r²SCAN-D4": 186.2, "ωB97M(2)": 247.3, "CCSD(T)": 246.9}, {"member": "Sn(NMe2)4 (Z = NMe2, dimethylamido)", "ωB97M-V": 238.3, "PBE0-D3(BJ)": 210.8, "r²SCAN-D4": 179.6, "ωB97M(2)": 243.9, "CCSD(T)": 243.3}, {"member": "Sn(NMe2)3(OH) (Z = OH, hydroxo)", "ωB97M-V": 237.2, "PBE0-D3(BJ)": 210.3, "r²SCAN-D4": 179.9, "ωB97M(2)": 244.4, "CCSD(T)": 244.3}, {"member": "Sn(NMe2)3(OiPr) (Z = OiPr, isopropoxo)", "ωB97M-V": 241.4, "PBE0-D3(BJ)": 216.0, "r²SCAN-D4": 185.7, "ωB97M(2)": 246.8, "CCSD(T)": 245.9}], "agreement": {"margin": 4.0, "all methods": {"on_each_member's_sign": {"agree": 9, "disagree": 0}, "on_each_pair's_order": {"agree": 19, "disagree": 0, "too_close_to_tell": 17}}, "PBE0-D3(BJ) against ωB97M-V": {"on_each_member's_sign": {"agree": 9, "disagree": 0}, "on_each_pair's_order": {"agree": 22, "disagree": 0, "too_close_to_tell": 14}, "mean_difference": -24.3, "mean_absolute_difference_as_percent_of_the_mean_size": 10.0, "mean_absolute_difference_in_changes_between_members_as_percent_of_their_mean_size": 55.0}, "r²SCAN-D4 against ωB97M-V": {"on_each_member's_sign": {"agree": 9, "disagree": 0}, "on_each_pair's_order": {"agree": 23, "disagree": 0, "too_close_to_tell": 13}, "mean_difference": -52.6, "mean_absolute_difference_as_percent_of_the_mean_size": 21.7, "mean_absolute_difference_in_changes_between_members_as_percent_of_their_mean_size": 91.7}, "ωB97M(2) against ωB97M-V": {"on_each_member's_sign": {"agree": 9, "disagree": 0}, "on_each_pair's_order": {"agree": 20, "disagree": 0, "too_close_to_tell": 16}, "mean_difference": 6.9, "mean_absolute_difference_as_percent_of_the_mean_size": 2.8, "mean_absolute_difference_in_changes_between_members_as_percent_of_their_mean_size": 18.1}, "CCSD(T) against ωB97M-V": {"on_each_member's_sign": {"agree": 9, "disagree": 0}, "on_each_pair's_order": {"agree": 21, "disagree": 0, "too_close_to_tell": 15}, "mean_difference": 5.74, "mean_absolute_difference_as_percent_of_the_mean_size": 2.4, "mean_absolute_difference_in_changes_between_members_as_percent_of_their_mean_size": 22.4}}}, {"quantity": "the length of the bond that breaks, in Å", "methods_and_checks": ["Relaxed in PBE0-D3(BJ), in the DFT code. On 33 measured gas-phase bond lengths, PBE0-D3(BJ) is off by a mean of 0.009 Å (0.5%), and passes the marks that were set beforehand."], "members": [{"member": "SnH(NMe2)3 (Z = H)", "PBE0-D3(BJ)": 2.024}, {"member": "SnMe(NMe2)3 (Z = Me)", "PBE0-D3(BJ)": 2.029}, {"member": "Sn(iPr)(NMe2)3 (Z = iPr, isopropyl)", "PBE0-D3(BJ)": 2.033}, {"member": "Sn(tBu)(NMe2)3 (Z = tBu, tert-butyl)", "PBE0-D3(BJ)": 2.035}, {"member": "SnCl(NMe2)3 (Z = Cl)", "PBE0-D3(BJ)": 2.006}, {"member": "Sn(NH2)(NMe2)3 (Z = NH2, amido)", "PBE0-D3(BJ)": 2.02}, {"member": "Sn(NMe2)4 (Z = NMe2, dimethylamido)", "PBE0-D3(BJ)": 2.023}, {"member": "Sn(NMe2)3(OH) (Z = OH, hydroxo)", "PBE0-D3(BJ)": 2.021}, {"member": "Sn(NMe2)3(OiPr) (Z = OiPr, isopropoxo)", "PBE0-D3(BJ)": 2.019}]}]}